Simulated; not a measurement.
{"formula": "Cs3CdH5", "space_group": "I4/mcm", "property": "elastic stiffness", "method": {"name": "r²SCAN, from the stresses under strains of about 1% with the atoms relaxed, at 0 K", "program": "dft", "known_error": "In our tests of r²SCAN on semiconductors and insulators without moments, the bulk modulus was typically 6% from the measured one (167 crystals), and the shear modulus 4%, mostly too high (57)."}, "notes": ["The constants are the independent ones, in Voigt's notation, with x along a and y in the plane of a and b.", "The first three moduli are a polycrystal's, as Hill's means of Reuss's and Voigt's bounds, and they give the sound speeds and the Debye temperature. The hydrostatic bulk modulus is a single crystal's, in the limit of zero pressure. The minimum conductivity is Cahill's estimate of what vibrations alone would carry in the same solid fully disordered, at high temperature, and isn't the crystal's.", "An elastically stable crystal can still have unstable vibrations.", "The remaining notes are on the crystal's structure and ground state.", "The gap in r²SCAN is typically 20 to 30% too narrow, by our tests."], "values": {"bulk_modulus_GPa": 13.0, "shear_modulus_GPa": 8.7, "young_modulus_GPa": 21.4, "poisson_ratio": 0.23, "elastically_stable": true, "elastic_constants_GPa": {"C11": 20.5, "C12": 7.3, "C13": 8.9, "C33": 26.7, "C44": 10.4, "C66": 9.5}, "density_g_per_cm3": 3.85, "hydrostatic_bulk_modulus_GPa": 12.8, "bulk_modulus_bounds_GPa": [12.8, 13.1], "shear_modulus_bounds_GPa": [8.5, 8.9], "universal_anisotropy_index": 0.24, "bulk_over_shear_modulus": 1.49, "young_moduli_along_x_y_z_GPa": [16.5, 16.5, 21.0], "linear_compressibilities_along_x_y_z_per_TPa": [30.5, 30.5, 17.1], "longitudinal_sound_speed_km_per_s": 2.53, "transverse_sound_speed_km_per_s": 1.5, "mean_sound_speed_km_per_s": 1.67, "debye_temperature_K": 170, "minimum_lattice_thermal_conductivity_W_per_m_K": 0.36}, "structure": {"cell": {"a": 8.376, "c": 12.7}, "sites": [["Cs", "4a", 0, 0, 0.25], ["Cs", "8h", 0.1797, 0.6797, 0], ["Cd", "4b", 0, 0.5, 0.25], ["H", "4c", 0, 0, 0], ["H", "16l", 0.1243, 0.6243, 0.3365]], "relaxed_in": "r²SCAN", "starting_structure": "a calculated one from the Materials Project"}, "ground_state": {"method": "r²SCAN", "program": "dft", "energy_above_hull_meV_per_atom": 0, "magnetic_order": "none"}, "run_times": {"this_property": ["r²SCAN relaxation in a fixed cell for the elastic constants, 5 runs (18 atoms, 75 k-points): from 7 s (2 steps) to 19 s (4 steps) on 16 vCPUs (AMD EPYC), summing to 64 s."]}}